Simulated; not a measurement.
{"formula": "Ca8ZnCo3Si8O28", "space_group": "P-4", "property": "Bader charges", "method": {"name": "r²SCAN+U (U = 2.3 eV on Co), with Bader's analysis of the density", "program": "our DFT code", "known_error": "In our tests on over 100 crystals, our DFT code's and VASP's mean charges of an element differed by 0.01 e in the median, and by about 0.3 e at most, in perchlorates, where our DFT code's match a calculation with all the electrons."}, "notes": ["Sites are numbered by element in the order of the structure's list, and are given only where an element's atoms differ by 0.05 e or more.", "A Bader charge is not an oxidation state: in a salt it's usually smaller, and in an alloy it also counts how the atoms share the space.", "Our own script averages the atoms' charges, and gives any maximum of the density on a bond between two like atoms of a non-metal or metalloid to those atoms.", "The remaining notes are on the crystal's structure and ground state.", "In our tests on oxides, the gap in r²SCAN with a U missed measured ones by 0.5 eV on average, and was about as often too wide as too narrow.", "r²SCAN+U can choose the wrong magnetic order, or give one to a crystal that really has none."], "caution": "The crystal's structure or ground state is in some doubt; see the notes after the results.", "structure": {"cell": {"a": 11.067, "c": 5.001}, "sites": [["Ca", "4h", 0.0811, 0.2497, 0.4976], ["Ca", "4h", 0.2502, 0.5813, 0.5005], ["Zn", "1a", 0, 0, 0], ["Co", "1c", 0.5, 0.5, 0], ["Co", "2g", 0, 0.5, -0.0007], ["Si", "4h", 0.109, 0.7507, 0.0675], ["Si", "4h", 0.2499, 0.3907, 0.9297], ["O", "4h", 0.0518, 0.6347, 0.2223], ["O", "4h", 0.0515, 0.8668, 0.221], ["O", "4h", 0.1079, 0.75, 0.748], ["O", "4h", 0.1342, 0.4481, 0.7747], ["O", "4h", 0.2491, 0.2497, 0.8155], ["O", "4h", 0.25, 0.3931, 0.249], ["O", "4h", 0.3663, 0.4469, 0.7749]], "relaxed_in": "r²SCAN+U (U = 2.3 eV on Co)", "starting_structure": "a calculated one from the Materials Project"}, "values": {"mean_charges_e": {"Ca": 1.66, "Zn": 1.35, "Co": 1.38, "Si": 3.3, "O": -1.61}, "charges_of_unlike_sites_e": {"O1": -1.58, "O2": -1.57, "O3": -1.64, "O4": -1.58, "O5": -1.71, "O6": -1.64, "O7": -1.58}, "mean_basin_volumes_Å3": {"Ca": 12.5, "Zn": 10.0, "Co": 10.7, "Si": 2.9, "O": 16.0}}, "ground_state": {"method": "r²SCAN+U", "program": "our DFT code", "energy_above_hull_meV_per_atom": 13, "magnetic_order": "ferrimagnetic", "kind_of_order_is_decided_in_this_method": false}, "notes_on_the_results": {"notes": ["The remaining notes are on the crystal's structure and ground state.", "The magnetic order is undecided, since the lowest states are too close to rank with confidence."]}, "run_times": {"this_property": ["Our DFT code, r²SCAN+U single point with Bader charges (48 atoms, 72 k-points, spin-polarised): 2.0 min on 16 vCPUs (AMD EPYC)."]}}